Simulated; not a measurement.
{"formula": "Pb2Zn3(PO4)2(TeO3)2", "space_group": "P2_1/c", "property": "effective masses", "method": {"name": "r²SCAN without spin–orbit coupling or phonons, as the bare bands' conductivity masses, averaged over each edge's carriers at 300 K", "program": "The DFT code and BoltzTraP2 26.3.1", "known_error": "Without spin–orbit coupling, masses in compounds of Tl, Pb, Bi, Po or At can be far off, and in our tests on two lead chalcogenides were about four times the measured ones or more."}, "notes": ["A carrier's mass is the harmonic mean over directions.", "The distance to the next band is the least at one k-point, among the states within 0.1 eV of the edge.", "Spin–orbit coupling on its heavy atoms can change the masses markedly.", "Coordinates of k are in the reciprocal axes of the conventional cell.", "The remaining notes are on the crystal's structure and ground state.", "The gap in r²SCAN is typically 20 to 30% too narrow, by our tests.", "With spin–orbit coupling a gap in r²SCAN is usually too narrow, so it needn't be nearer the real one than the gap without."], "caution": "The crystal's structure or ground state is in some doubt; see the notes after the results.", "structure": {"cell": {"a": 5.272, "b": 7.886, "c": 15.246, "beta": 89.62}, "sites": [["Pb", "4e", 0.4996, 0.0545, 0.1969], ["Zn", "2a", 0, 0, 0], ["Zn", "4e", 0.0124, 0.1149, 0.6149], ["P", "4e", 0.0385, 0.2436, 0.8064], ["Te", "4e", 0.4892, 0.2219, 0.4872], ["O", "4e", 0.0911, 0.1037, 0.8741], ["O", "4e", 0.1539, 0.0869, 0.3379], ["O", "4e", 0.1906, 0.1985, 0.721], ["O", "4e", 0.2449, 0.7555, 0.7133], ["O", "4e", 0.2473, 0.736, 0.4311], ["O", "4e", 0.2913, 0.1122, 0.0491], ["O", "4e", 0.297, 0.0456, 0.5409]], "relaxed_in": "r²SCAN", "starting_structure": "a measured one from the Crystallography Open Database"}, "values": {"electron_mass_mₑ": 0.52, "electron_masses_by_direction_mₑ": {"at 10° from [101]": 0.49, "along b": 0.51, "at 29° from the normal to the bc plane": 0.56}, "electron_density_of_states_mass_mₑ": 0.51, "effective_density_of_conduction_states_at_300_K_per_cm3": 9.1e+18, "conduction_bottom_at": "zone-boundary point k = (0.5, 0, 0)", "distance_to_the_next_conduction_band_eV": 0.54, "hole_mass_mₑ": 2.7, "hole_masses_by_direction_mₑ": {"at 28° from [101]": 1.8, "along b": 2.3, "at 24° from [10−1]": 8.2}, "hole_density_of_states_mass_mₑ": 3.0, "effective_density_of_valence_states_at_300_K_per_cm3": 1.3e+20, "valence_top_at": "Γ", "distance_to_the_next_valence_band_eV": 0.0}, "ground_state": {"method": "r²SCAN", "program": "dft", "energy_above_hull_meV_per_atom": 0, "magnetic_order": "none"}, "notes_on_the_results": {"notes": ["The remaining notes are on the crystal's structure and ground state.", "The ground state's band edges weren't searched for again with spin–orbit coupling, so its gap with that may be too wide."]}, "run_times": {"this_property": ["r²SCAN single point with band energies, 6 runs (46 atoms, 16 k-points): from 36 s (bands at 28 k-points) to 2.0 min (bands at 320 k-points) on 16 vCPUs (AMD EPYC), summing to 8.3 min.", "BoltzTraP2, band interpolation and Boltzmann transport (46 atoms, 8 bands, 543 irreducible k-points): 12 s on 4 vCPUs (AMD EPYC).", "Together these used 2.2 vCPU-hours."]}}